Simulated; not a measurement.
{"formula": "EuMg3Ge3", "space_group": "Cmcm", "property": "magnetic ordering temperature, exchange couplings and magnons", "method": {"name": "r²SCAN+U (U = 5.4 eV on Eu) linear response, with a classical Monte Carlo", "program": "The DFT code and UppASD 6.0.2"}, "notes": ["These values belong to the calculated collinear order, which may well not be the real one, and another order would have others.", "The spins are turned slightly, with all the electrons free to relax, and the energy is mapped on E = −Σ J e·e over pairs of unit vectors, so a positive J favours parallel spins.", "The model leaves out anisotropy, which can hold a collinear order against a small gain.", "The Curie–Weiss temperature is much rougher than an ordering temperature, and can have the wrong sign where couplings compete.", "A coupling's neighbours are the number of such pairs that an atom of its first site has, on average.", "The remaining notes are on the crystal's structure and ground state.", "r²SCAN puts Eu's filled 4f levels too high, which narrows the gap of a compound of divalent Eu or closes it, and its volume can be 5% too small.", "r²SCAN can choose the wrong magnetic order in a metal."], "caution": "Some of these results are doubtful; see the notes after them.", "structure": {"cell": {"a": 4.484, "b": 30.785, "c": 4.531}, "sites": [["Eu", "4c", 0, 0.0551, 0.25], ["Mg", "4c", 0, 0.6462, 0.25], ["Mg", "4c", 0, 0.7499, 0.25], ["Mg", "4c", 0, 0.8531, 0.25], ["Ge", "4c", 0, 0.1984, 0.25], ["Ge", "4c", 0, 0.4025, 0.25], ["Ge", "4c", 0, 0.4823, 0.25]], "relaxed_in": "r²SCAN", "starting_structure": "a calculated one from the Materials Project"}, "values": {"neel_temperature_K": null, "mean_field_temperature_K": null, "curie_weiss_temperature_K": -34, "model_keeps_the_order": false, "magnon_bandwidth_meV": null, "mean_spins_with_what_they_induce_μB": {"Eu": 7.05}, "chief_couplings": [{"pair": "Eu–Eu", "distance_Å": 4.08, "neighbours": 2, "spins": "opposed", "J_meV": -0.09}, {"pair": "Eu–Eu", "distance_Å": 4.48, "neighbours": 2, "spins": "parallel", "J_meV": -0.51}, {"pair": "Eu–Eu", "distance_Å": 4.53, "neighbours": 2, "spins": "parallel", "J_meV": -0.18}, {"pair": "Eu–Eu", "distance_Å": 6.06, "neighbours": 4, "spins": "opposed", "J_meV": -1.09}, {"pair": "Eu–Eu", "distance_Å": 6.37, "neighbours": 4, "spins": "parallel", "J_meV": -0.53}, {"pair": "Eu–Eu", "distance_Å": 8.82, "neighbours": 4, "spins": "opposed", "J_meV": -0.28}, {"pair": "Eu–Eu", "distance_Å": 13.94, "neighbours": 4, "spins": "opposed", "J_meV": 0.01}]}, "ground_state": {"method": "r²SCAN", "program": "dft", "energy_above_hull_meV_per_atom": 10, "magnetic_order": "antiferromagnetic"}, "notes_on_the_results": {"notes": ["Europium's couplings are weak, so they can be sensitive to the PAW data, to the U, and to the orbitals on which that acts, which here are orthogonalised pseudo-atomic ones.", "In this calculation it is a metal.", "All of one atom's couplings add up to: Eu +2.66 meV. In such a sum each counts as positive where it favours this order. The model fades them out between 12 and 24 Å, and each sum is of the faded ones, though the chief couplings are given whole. In the model, parallel spins lie 5.7 meV per spin above this order, with the structure held.", "Cooled in UppASD, the model ends in a spiral or canted state, 2.8 meV per spin below this order. That gain is 67.5% of the cooled state's energy. In that state the Eu–Eu pairs at 4.48 Å that are parallel in this order have a mean cosine of −1.00, and the Eu–Eu pairs at 6.37 Å that are parallel in this order have a mean cosine of −1.00.", "In a classical Monte Carlo (UppASD) the cooled state orders at 22 K, against 32 K in mean field. Since that state isn't the collinear order that was calculated, neither of its temperatures is given as a value. Couplings from small turns may not hold so far from the calculated order, so they suggest only that turning some spins would lower it. In one direction its order has next to no stiffness, since its layers or chains are hardly coupled or since couplings cancel, and a lone layer or chain of such spins never quite orders. So the Monte Carlo's figure is only an estimate: the temperature at which the order spreads across the finite sample that was simulated, or across one of its layers. Whether and where the real crystal orders would depend on its anisotropy and on quantum fluctuations, which are left out.", "The response is on a k-mesh of 432 points, with a smearing of 0.1 eV.", "A metal's distant couplings converge slowly. In our test on 142 metals of up to 16 atoms, by the force theorem, a k-mesh 1.5 times as fine, with the couplings faded out by 36 Å, changed the mean-field temperature by a median 1%. It changed those stiffnesses and magnon speeds that we would give as values by a median 3%, and one in ten by over 14%, and it reversed the order's stability against small turns in 9 of the metals."]}, "run_times": {"this_property": ["r²SCAN+U single point (14 atoms, 60 k-points, spin-polarised, light settings): 29 s on 4 vCPUs (AMD EPYC).", "r²SCAN+U single point with exchange couplings (14 atoms, 432 k-points, spin-polarised): 29 min on 60 vCPUs (Intel Xeon).", "UppASD, classical Heisenberg Monte Carlo temperature scan with the model's ground state (2 spins and 386 couplings per cell, supercells of some thousands of spins): 6.9 min on 2 vCPUs (Intel Xeon).", "Together these used 29 vCPU-hours."]}}